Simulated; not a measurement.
{"formula": "KP", "space_group": "P2_12_12_1", "property": "Pockels effect", "method": {"name": "r²SCAN perturbation theory for χ⁽²⁾, the Raman tensors and the Born charges, and r²SCAN+rVV10 finite displacements for the vibrations at Γ, in a clamped cell at 0 K and at low optical frequency", "program": "The DFT code, with our own scripts for combining those by Veithen, Gonze and Ghosez's formula", "known_error": "In our tests on three crystals whose gaps in r²SCAN are under 1.5 eV, CdSe's r was 0.9 times the measured one, GaAs's 1.4 times, and CuCl's had the wrong sign."}, "notes": ["r is in Voigt's notation, with x, y and z along a, b and c. Symmetry gives the entries that aren't listed, and all change sign in the inverted crystal.", "Each largest value is over all polarisations of the light and directions of the field. The field's sense, which isn't given, is the one that makes r positive, and its parts' signs follow that.", "A field E changes the refractive index n by −n³rE/2.", "The remaining notes are on the crystal's structure and ground state.", "The gap in r²SCAN+rVV10 is typically 20 to 30% too narrow, by our tests."], "caution": "The crystal's structure or ground state is in some doubt; see the notes after the results.", "values": {"largest_r_pm_per_V": 0.96, "largest_n3r_pm_per_V": 10.4, "largest_n3r_over_the_permittivity_along_the_field_pm_per_V": 1.29, "of_the_largest_r": {"light_polarised": "at θ = 45° from z and φ = 90° from x", "field": "along a", "electrons_part_pm_per_V": 0.59, "ions_part_pm_per_V": 0.37, "clamped_permittivity_along_the_field": 10.9, "vibrations_that_give_most": [{"frequency_cm-1": 186, "part_pm_per_V": -0.43, "kinetic_energy": "72% on P and 28% on K"}, {"frequency_cm-1": 104, "part_pm_per_V": 0.42, "kinetic_energy": "62% on K and 38% on P"}, {"frequency_cm-1": 161, "part_pm_per_V": 0.14, "kinetic_energy": "93% on K"}]}, "of_the_largest_n3r": {"light_polarised": "at θ = 64° from z and φ = 39° from x", "field": "at θ = 46° from z and φ = 28° from x", "refractive_index": 2.407, "r_pm_per_V": 0.75, "electrons_part_pm_per_V": 0.45, "ions_part_pm_per_V": 0.3, "vibrations_that_give_most": [{"frequency_cm-1": 109, "part_pm_per_V": 0.18, "kinetic_energy": "83% on K and 17% on P"}, {"frequency_cm-1": 186, "part_pm_per_V": -0.14, "kinetic_energy": "72% on P and 28% on K"}]}, "of_the_largest_n3r_over_the_permittivity": {"light_polarised": "at θ = 90° from z and φ = 34° from x", "field": "along c", "refractive_index": 2.538, "r_pm_per_V": 0.61, "electrons_part_pm_per_V": 0.32, "ions_part_pm_per_V": 0.28, "clamped_permittivity_along_the_field": 7.68, "vibrations_that_give_most": [{"frequency_cm-1": 109, "part_pm_per_V": 0.31, "kinetic_energy": "83% on K and 17% on P"}, {"frequency_cm-1": 170, "part_pm_per_V": -0.14, "kinetic_energy": "55% on K and 45% on P"}]}, "r_pm_per_V": {"r41": 0.96, "r63": 0.65, "r52": 0.41}, "electrons_parts_pm_per_V": {"r41": 0.59, "r63": 0.35, "r52": 0.35}, "ions_parts_pm_per_V": {"r41": 0.37, "r63": 0.3, "r52": 0.06}, "refractive_indices_for_light_polarised": {"along a": 2.798, "along b": 2.162, "along c": 2.151}}, "structure": {"cell": {"a": 6.002, "b": 6.465, "c": 11.217}, "sites": [["K", "4a", 0.0995, 0.1185, 0.4146], ["K", "4a", 0.1697, 0.3409, 0.7782], ["P", "4a", 0.0932, 0.5796, 0.5278], ["P", "4a", 0.1705, 0.186, 0.1032]], "relaxed_in": "r²SCAN+rVV10", "starting_structure": "a measured one from the Crystallography Open Database"}, "ground_state": {"method": "r²SCAN+rVV10", "program": "dft", "energy_above_hull_meV_per_atom": 0, "magnetic_order": "none"}, "notes_on_the_results": {"notes": ["The electrons' response keeps r²SCAN's own gap, which is about 1.4 eV on its k-mesh, though a mesh can miss the band edges. The cell is clamped, as above its acoustic resonances, so the part that a piezoelectric strain adds is left out.", "The remaining notes are on the crystal's structure and ground state.", "Only estimates put some other structures of this formula higher, so one may still be lower. They rest partly on stored DFT results in the DFT code's r²SCAN, shifted by a fit to the scale of the DFT code's r²SCAN+rVV10, and partly on a structure that a learned potential relaxed, and DFT didn't."]}, "run_times": {"this_property": ["r²SCAN DFPT Raman tensors and χ⁽²⁾ with their ground state (16 atoms, 32 k-points, 196-point k-mesh for the density and further k-points of its own for the field's response): 9.4 min on 16 vCPUs (Intel Xeon).", "r²SCAN+rVV10 finite-difference Γ-point phonons with their ground state (16 atoms, 75 k-points): 3.2 min on 16 vCPUs (Intel Xeon).", "r²SCAN DFPT permittivity and Born charges with their ground state (16 atoms, 75 k-points, further k-points of its own for the field's response): 45 s on 16 vCPUs (AMD EPYC).", "Together these used 3.6 vCPU-hours."]}}